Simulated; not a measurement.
{"formula": "Sr2Cu3AgSn4", "space_group": "P-4m2", "property": "relaxed structure and formation energy", "method": {"name": "r²SCAN", "program": "dft", "known_error": "On alloys and other crystals with few anions or none in our tests, it missed measured formation enthalpies by 0.05 eV per atom and volumes by 1.5% on average. Its competing phases and elements may have used any of our builds. Put on one zero, their energies agreed within 0.13 meV per atom in nine of ten, but about one magnetic run in fifty ended in another state."}, "notes": ["A learned potential took the relaxation's first steps, and DFT finished it. No distortion of lower symmetry was looked for, except any that an order of spins or orbitals brings, so the crystal may be unstable against one.", "The values with spin–orbit coupling rest on a further run, with no atom moved. All the others leave it out.", "The hull is built from a list of measured and predicted phases of these elements, in the same method. Most of those were relaxed by a learned potential and then loosely by DFT, which in a few left the potential's cell as it was.", "In our tests the cohesive energies of 22 transition metals missed by 0.4 eV per atom on average, and a compound carries its elements' errors in proportion.", "The states at the Fermi level are averaged over about 0.1 eV.", "A label such as Cu1 counts that element's sites, in the structure's order.", "The formation energy is relative to fcc Sr (ferromagnetic in r²SCAN, unlike the real metal; the moments lower that metal by about 8 meV per Sr atom), fcc Cu, fcc Ag and grey Sn.", "Our list of phases has no other structure of this formula, so none was compared.", "r²SCAN puts grey tin, the reference for Sn, about 0.1 eV per atom too far below white tin, the metal (against the real difference in Mehl et al., arXiv:2010.07168). So a metal's formation energy can be about 0.1 eV too high for each Sn atom, as our fit to measured intermetallics also finds, with a wide scatter. That changes its energy above the hull only where elemental Sn is a competing phase."], "structure": {"cell": {"a": 4.573, "c": 10.933}, "sites": [["Sr", "2g", 0, 0.5, 0.2452], ["Cu", "1a", 0, 0, 0], ["Cu", "2g", 0, 0.5, 0.6293], ["Ag", "1b", 0.5, 0.5, 0], ["Sn", "1c", 0.5, 0.5, 0.5], ["Sn", "1d", 0, 0, 0.5], ["Sn", "2g", 0, 0.5, 0.8661]], "relaxed_in": "r²SCAN", "before_relaxation": {"source": "a calculated one from the Alexandria database", "space_group": "P-4m2", "cell": {"a": 4.654, "c": 10.896}, "sites": [["Sr", "2g", 0, 0.5, 0.2443], ["Cu", "1a", 0, 0, 0], ["Cu", "2g", 0, 0.5, 0.6276], ["Ag", "1b", 0.5, 0.5, 0], ["Sn", "1c", 0.5, 0.5, 0.5], ["Sn", "1d", 0, 0, 0.5], ["Sn", "2g", 0, 0.5, 0.8669]]}}, "values": {"formation_energy_eV_per_atom": -0.348, "energy_above_hull_meV_per_atom": 28, "cohesive_energy_eV_per_atom": 3.47, "band_gap_eV": 0.0, "states_at_fermi_level_per_eV_per_atom": 0.38, "unenhanced_sommerfeld_coefficient_mJ_per_K2_per_mol_of_atoms": 0.89, "density_g_per_cm3": 6.89, "volume_Å3_per_atom": 22.87, "magnetic_order": "none", "formation_energy_with_spin_orbit_eV_per_atom": -0.348, "band_gap_with_spin_orbit_eV": 0.0, "states_at_fermi_level_with_spin_orbit_per_eV_per_atom": 0.38, "dimensions_of_bonding": 3, "is_polar": false, "nearest_neighbours_Å": {"Cu–Sn": 2.59, "Ag–Sn": 2.71, "Sr–Sn": 3.46}, "neighbours": {"Sr": "8 Sn (4 at 3.46 and 4 at 3.60 Å), 6 Cu (4 at 3.51 and 2 at 3.52 Å) and 2 Ag at 3.52 Å [1 more Sn at 4.14 Å]", "Cu1": "4 Sn at 2.71 Å, 4 Ag at 3.23 Å and 4 Sr at 3.52 Å", "Cu2": "5 Sn (1 at 2.59 and 4 at 2.69 Å) and 4 Sr at 3.51 Å", "Ag": "4 Sn at 2.71 Å, 4 Cu at 3.23 Å and 4 Sr at 3.52 Å", "Sn1 and Sn2": "4 Cu at 2.69 Å, 4 Sn at 3.23 Å and 4 Sr at 3.60 Å [distorted cuboctahedron]", "Sn3": "3 Cu (1 at 2.59 and 2 at 2.71 Å), 2 Ag at 2.71 Å and 4 Sr at 3.46 Å [1 more Sr at 4.14 Å]"}, "lowest_mixture_of_other_formulas": [{"formula": "SrCu2Sn2", "space_group": "C2/m", "share_of_atoms": 0.75, "formation_energy_eV_per_atom": -0.374, "structure_is_from": "the Materials Project"}, {"formula": "SrAg2Sn2", "space_group": "I4/mmm", "share_of_atoms": 0.25, "formation_energy_eV_per_atom": -0.381, "structure_is_from": "the Materials Project"}], "energy_above_that_mixture_meV_per_atom": 28}, "notes_on_the_results": {"notes": ["No lower state came from starting with parallel or opposed spins."]}, "run_times": {"relaxation_and_ground_state": ["The learned potential PET-MAD, first guess at the structure, which DFT may not use (10 atoms): 10 s on 4 vCPUs (AMD EPYC).", "r²SCAN single point, 8 runs (10 atoms): from 13 s (144 k-points, light settings) to 32 s (144 k-points, spin-polarised, light settings) on 4 vCPUs, summing to 2.9 min.", "r²SCAN single point, 3 runs (20 atoms, 72 k-points, spin-polarised, light settings): 18 to 23 s each on 16 vCPUs (AMD EPYC), summing to 60 s.", "r²SCAN relaxation (10 atoms, 192 k-points, 4 steps): 11 s on 16 vCPUs (AMD EPYC).", "r²SCAN single point with band energies (10 atoms, 196 k-points, bands at 121 k-points): 16 s on 16 vCPUs (AMD EPYC).", "r²SCAN single point with density of states (10 atoms, 147 k-points, 1,176-point k-mesh for the density of states): 15 s on 16 vCPUs (AMD EPYC).", "r²SCAN+SOC single point with density of states (10 atoms, 147 k-points, 1,176-point k-mesh for the density of states): 49 s on 16 vCPUs (AMD EPYC).", "Together these used 53 vCPU-minutes."]}}